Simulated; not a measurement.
{"formula": "Co2Ti3Nb(PO4)6", "space_group": "R3", "property": "band gap", "method": {"name": "HSE06, without phonons or spin–orbit coupling", "program": "dft", "known_error": "In our tests on 44 magnetic insulators of 3d metals, HSE06 missed the measured gap, mostly an edge of absorption, by 0.7 eV on average, and was usually too wide."}, "notes": ["Whether the gap is direct is judged in the zone of the magnetic cell, which is twice as large as the crystal's primitive cell and folds its bands.", "An atomic sphere holds only a third to three quarters of a 4d or 5d ion's spin.", "The remaining notes are on the crystal's structure and ground state.", "r²SCAN+U can choose the wrong magnetic order, or give one to a crystal that really has none."], "caution": "Some of these results are doubtful; see the notes after them.", "values": {"band_gap_eV": 1.49, "gap_type": "indirect, but nearly direct", "least_direct_gap_eV": 1.5, "sizes_of_the_largest_moments_within_atomic_spheres_μB": {"Co": 2.63, "Ti": 0.67, "Nb": 0.23}}, "structure": {"cell": {"a": 8.703, "c": 20.484}, "sites": [["Co", "3a", 0, 0, -0.0095], ["Co", "3a", 0, 0, 0.4941], ["Ti", "3a", 0, 0, 0.136], ["Ti", "3a", 0, 0, 0.3557], ["Ti", "3a", 0, 0, 0.6352], ["Nb", "3a", 0, 0, 0.8556], ["P", "9b", 0.0032, 0.2968, 0.7435], ["P", "9b", 0.007, 0.7155, 0.2449], ["O", "9b", -0.0091, 0.8104, 0.1846], ["O", "9b", 0.0132, 0.1957, 0.8043], ["O", "9b", 0.0063, 0.8075, 0.3069], ["O", "9b", 0.0213, 0.191, 0.4207], ["O", "9b", 0.0146, 0.8242, 0.9159], ["O", "9b", 0.1342, 0.4688, 0.3491], ["O", "9b", 0.167, 0.4848, 0.7396], ["O", "9b", 0.171, 0.6961, 0.235]], "relaxed_in": "r²SCAN+U (U = 2.3 eV on Co and 1.4 eV on Ti)", "starting_structure": "a calculated one from the Materials Project"}, "ground_state": {"method": "r²SCAN+U", "program": "dft", "energy_above_hull_meV_per_atom": 42, "band_gap_eV": 0.79, "magnetic_order": "antiferromagnetic", "kind_of_order_is_decided_in_this_method": false}, "notes_on_the_results": {"notes": ["HSE06 can hold up moments and open a false gap in a compound of a 4d or 5d metal that is really a metal, as many ruthenates and molybdates are.", "The remaining notes are on the crystal's structure and ground state.", "The lowest calculated mixture of competing phases rests on the fitted energy of Co, with which that metal's compounds are usually off by 0.1 eV for each of its atoms, and seldom by over 0.3. Alloys and other metal-rich compounds of Co are left out in r²SCAN+U, and one of them might lower the mixture.", "The magnetic order is undecided, since the lowest states are too close to rank with confidence."]}, "run_times": {"this_property": ["HSE06 single point with band energies (72 atoms, 4 k-points, bands at 3 k-points, spin-polarised): 3.2 min on 32 vCPUs (AMD EPYC)."]}}